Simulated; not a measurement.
{"formula": "Rb2K2IrO4", "space_group": "C2/m", "property": "relaxed structure and formation energy", "method": {"name": "r²SCAN", "program": "dft", "known_error": "On oxides and halides in our tests, it missed measured formation enthalpies by 0.07 eV per atom and volumes by 1% on average. Its competing phases and elements may have used any of our builds. Put on one zero, their energies agreed within 0.13 meV per atom in nine of ten, but about one magnetic run in fifty ended in another state."}, "notes": ["A learned potential took the relaxation's first steps, and DFT finished it. No distortion of lower symmetry was looked for, except any that an order of spins or orbitals brings, so the crystal may be unstable against one.", "The values with spin–orbit coupling rest on a further run, with no atom moved and the spins started along c. All the others leave it out.", "The hull is built from a list of measured and predicted phases of these elements, in the same method. Most of those were relaxed by a learned potential and then loosely by DFT, which in a few left the potential's cell as it was.", "In our tests the cohesive energies of 22 transition metals missed by 0.4 eV per atom on average, and a compound carries its elements' errors in proportion.", "The formation energy is relative to bcc Rb, bcc K, fcc Ir and O₂ molecules.", "Our list of phases has no other structure of this formula, so none was compared.", "Its gap is called direct or indirect in the zone of the magnetic cell, which is twice as large as the crystal's primitive cell and folds its bands.", "With spin–orbit coupling a gap in r²SCAN is usually too narrow, so it needn't be nearer the real one than the gap without.", "The magnetic orders were compared without spin–orbit coupling, which is strong on Ir, and can change which is lowest.", "r²SCAN can choose the wrong magnetic order, or give one to a crystal that really has none."], "caution": "Some of these results are doubtful; see the notes after them.", "structure": {"cell": {"a": 9.67, "b": 6.435, "c": 6.057, "beta": 107.53}, "sites": [["Rb", "4i", 0.3834, 0, 0.1631], ["K", "4i", 0.195, 0, 0.5914], ["Ir", "2a", 0, 0, 0], ["O", "8j", 0.1124, 0.2098, 0.1994]], "relaxed_in": "r²SCAN", "before_relaxation": {"source": "a calculated one, made by putting other elements into a structure from the Materials Project or the Crystallography Open Database and relaxing it with the learned potential PET-OMat", "space_group": "C2/m", "cell": {"a": 9.869, "b": 6.505, "c": 6.224, "beta": 108.48}, "sites": [["Rb", "4i", 0.3824, 0, 0.1578], ["K", "4i", 0.1935, 0, 0.5862], ["Ir", "2a", 0, 0, 0], ["O", "8j", 0.1113, 0.2103, 0.2001]]}}, "values": {"formation_energy_eV_per_atom": -1.37, "energy_above_hull_meV_per_atom": 0, "cohesive_energy_eV_per_atom": 3.78, "band_gap_eV": 1.05, "gap_is_direct": true, "least_direct_gap_eV": 1.05, "density_g_per_cm3": 4.67, "volume_Å3_per_atom": 19.97, "magnetic_order": "antiferromagnetic", "kind_of_order_is_decided_in_this_method": true, "net_moment_μB_per_formula_unit": 0.0, "formation_energy_with_spin_orbit_eV_per_atom": -1.374, "band_gap_with_spin_orbit_eV": 0.94, "dimensions_of_bonding": 3, "is_polar": false, "nearest_neighbours_Å": {"Ir–O": 1.92, "K–O": 2.64, "Rb–O": 2.85}, "neighbours": {"Rb": "6 O (2 at 2.85, 2 at 2.89 and 2 at 3.01 Å)", "K": "4 O (2 at 2.64 and 2 at 2.67 Å) [KO₄, all to one side, with angles of 62, 89, 93 and 140°]", "Ir": "4 O at 1.92 Å [IrO₄ square]", "O": "1 Ir at 1.92 Å, 2 K at 2.64 and 2.67 Å and 3 Rb (1 at 2.85, 1 at 2.89 and 1 at 3.01 Å)"}, "shortest_distances_of_other_pairs_Å": {"Rb–K": 3.39, "Rb–Rb": 3.42, "K–Ir": 3.51, "Rb–Ir": 3.54, "K–K": 3.6}, "lowest_mixture_of_other_formulas": [{"formula": "K4IrO4", "space_group": "C2/m", "share_of_atoms": 0.5, "formation_energy_eV_per_atom": -1.395, "structure_is_from": "the Materials Project"}, {"formula": "Rb4IrO4", "space_group": "C2/m", "share_of_atoms": 0.5, "formation_energy_eV_per_atom": -1.343, "structure_is_by_analogy": true}], "energy_above_that_mixture_meV_per_atom": -2}, "notes_on_the_results": {"notes": ["The relaxed crystal is itself among the listed phases, one from OQMD.", "Without a U, the gap in r²SCAN of a compound with moments on an open d shell can be several times too narrow."]}, "run_times": {"relaxation_and_ground_state": ["r²SCAN single point, 7 runs: from 7 s (9 atoms, 72 k-points, light settings) to 24 s (9 atoms, 96 k-points, spin-polarised, light settings) on 4 vCPUs, summing to 88 s.", "r²SCAN single point, 7 runs (spin-polarised): from 6 s (18 atoms, 45 k-points, light settings) to 21 s (18 atoms, 120 k-points) on 16 vCPUs (AMD EPYC), summing to 66 s.", "r²SCAN relaxation (9 atoms, 100 k-points, spin-polarised, 6 steps): 7 s on 16 vCPUs (Intel Xeon).", "r²SCAN single point with band energies, 3 runs (18 atoms, spin-polarised): from 6 s (18 k-points, bands at 11 k-points) to 28 s (120 k-points, bands at 78 k-points) on 16 vCPUs (AMD EPYC), summing to 53 s.", "r²SCAN+SOC single point with band energies, 2 runs (18 atoms, 18 k-points): 12 s (bands at 11 k-points) and 13 s (with a search for the band edges over many further k-points) on 16 vCPUs (AMD EPYC).", "Together these used 46 vCPU-minutes."]}}